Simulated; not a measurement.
{"formula": "Li2MnS2", "space_group": "Ibam", "property": "refractive index and optical absorption", "method": {"name": "r²SCAN by independent particles, moved to HSE06's gap, without excitons, local fields, phonons or spin–orbit coupling", "program": "dft", "known_error": "We have no test on magnets, and in our tests on 54 other crystals with direct gaps over 1.2 eV, it missed the refractive index measured below the gap by 3% on average."}, "notes": ["In a magnet one shift for all transitions is crude, and those within an ion's own shell, which colour many such crystals, are missing.", "The onsets share the error of HSE06's gap. In our tests on eight chalcogenides of divalent manganese, HSE06 missed the measured gap by 0.3 eV on average, and was about 1 eV too narrow in the one oxide.", "Coordinates of k are in the reciprocal axes of the conventional cell.", "The remaining notes are on the crystal's structure and ground state.", "r²SCAN can choose the wrong magnetic order, or give one to a crystal that really has none."], "caution": "The crystal's structure or ground state is in some doubt; see the notes after the results.", "structure": {"cell": {"a": 6.287, "b": 9.575, "c": 5.787}, "sites": [["Li", "8j", 0.1264, 0.3627, 0], ["Mn", "4a", 0, 0, 0.25], ["S", "8j", 0.2398, 0.1189, 0]], "relaxed_in": "r²SCAN", "starting_structure": "a guess, made by putting other elements into another crystal's structure, and relaxing or resizing it with learned potentials"}, "values": {"refractive_index_at_long_wavelengths": 2.17, "electronic_permittivity": 4.69, "refractive_index_at_589_nm": 2.26, "refractive_index_at_589_nm_by_polarisation": {"along a": 2.27, "along b": 2.13, "along c": 2.37}, "birefringence_at_long_wavelengths": 0.205, "birefringence_at_589_nm": 0.246, "abbe_number": 16, "onset_of_direct_absorption_at_1_per_μm_eV": 3.92, "onset_above_band_gap_eV": 0.25, "onset_of_direct_absorption_at_10_per_μm_eV": 3.93, "direct_absorption_at_589_nm_per_μm": 0, "efficiency_of_an_ideal_solar_cell_0.5_μm_thick_by_direct_absorption_percent": 0.1}, "ground_state": {"method": "r²SCAN", "program": "dft", "energy_above_hull_meV_per_atom": 65, "magnetic_order": "antiferromagnetic"}, "notes_on_the_results": {"notes": ["Every transition is moved up by 1.19 eV, which makes the least direct gap 3.92 eV, as in HSE06. The band gap in HSE06 is 3.67 eV, and without phonons nothing is absorbed between the two.", "The transition across r²SCAN's least direct gap, at a point near k = (0.6, 0, 0), is weak: its Kane energy 2|p|²/m is 0.55 eV, as a mean over polarisations (0.00 along a, 0.07 along b and 1.6 along c). The first transition at that point whose mean Kane energy is 1 eV or more lies 2.24 eV higher. But absorption is strong just above that gap, so the transition across the least direct gap doesn't describe the edge.", "Up to 11 eV, the mean ε₂, smoothed by 0.1 eV, has peaks of 4.3 at 4.2 eV, 4.8 at 5.0 eV, 5.1 at 6.4 eV and 7.1 at 9.2 eV.", "The remaining notes are on the crystal's structure and ground state.", "Without a U, the gap in r²SCAN of a compound with moments on an open d shell can be several times too narrow."]}, "run_times": {"this_property": ["HSE06 single point with band energies (10 atoms, 48 k-points, bands at 10 k-points, spin-polarised): 36 s on 16 vCPUs (Intel Xeon).", "r²SCAN single point with independent-particle optics (10 atoms, 240 k-points, 120-point k-mesh for the optics, 79 bands, k·p interpolation between the k-points, spin-polarised): 2.2 min on 4 vCPUs (Intel Xeon).", "r²SCAN single point with independent-particle optics (10 atoms, 240 k-points, 1 k-point for the optics, 28 empty bands, spin-polarised): 77 s on 4 vCPUs (Intel Xeon).", "Together these used 24 vCPU-minutes."]}}